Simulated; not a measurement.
{"formula": "Ce(CH4O)2Cl3·H2O", "space_group": "P-1", "property": "a calculation that gave no result", "of": {"calculation": "the dielectric response"}, "method": {"name": "the dielectric response, for the crystal as relaxed in r²SCAN+rVV10", "program": "dft"}, "notes": ["Perturbation theory here doesn't take r²SCAN+rVV10 with spin. So this calculation moves atoms for the vibrations and the Born charges, and takes the electronic permittivity from HSE06, or failing that from PBEsol. It also repeats the whole in PBEsol, for comparison.", "The remaining notes are on the crystal's structure and ground state.", "r²SCAN leaves the 4f electron of trivalent Ce at the Fermi level, which can make an insulator a metal. A partly filled 4f shell has several states in r²SCAN, and a calculation can end in one that is up to 0.1 eV per atom above the lowest.", "r²SCAN+rVV10 can choose the wrong magnetic order, or give one to a crystal that really has none."], "caution": "The crystal's structure or ground state is in some doubt; see the notes after the results.", "structure": {"cell": {"a": 6.936, "b": 8.703, "c": 8.627, "alpha": 65.73, "beta": 73.05, "gamma": 89.29}, "sites": [["Ce", "2i", 0.0999, 0.2741, 0.4249], ["H", "2i", 0.0695, -0.0138, 0.7714], ["H", "2i", 0.1781, 0.5638, 0.0551], ["H", "2i", 0.2012, 0.2278, 0.8654], ["H", "2i", 0.2117, 0.0052, 0.9532], ["H", "2i", 0.3498, 0.7508, 0.1401], ["H", "2i", 0.3947, 0.1425, 0.7464], ["H", "2i", 0.4743, 0.7243, 0.9411], ["H", "2i", 0.4352, 0.785, 0.6436], ["H", "2i", 0.4562, 0.6389, 0.5852], ["H", "2i", 0.4679, 0.3957, 0.8583], ["C", "2i", 0.2371, 0.1217, 0.8308], ["C", "2i", 0.4124, 0.6604, 0.0866], ["O", "2i", 0.1015, 0.1078, 0.7371], ["O", "2i", 0.2583, 0.5245, 0.1376], ["O", "2i", 0.4685, 0.2882, 0.3858], ["Cl", "2i", 0.0723, 0.7273, 0.8397], ["Cl", "2i", 0.2207, 0.5209, 0.5366], ["Cl", "2i", 0.2495, 0.9881, 0.3734]], "relaxed_in": "r²SCAN+rVV10", "starting_structure": "a measured one from the Crystallography Open Database"}, "ground_state": {"method": "r²SCAN+rVV10", "program": "dft", "energy_above_hull_meV_per_atom": 84, "magnetic_order": "ferromagnetic", "kind_of_order_is_decided_in_this_method": false}, "notes_on_the_results": {"notes": ["It was stopped before it finished.", "The remaining notes are on the crystal's structure and ground state.", "The magnetic order is undecided, since the lowest states are too close to rank with confidence.", "The gap depends on the order: in r²SCAN+rVV10 and on the same k-points, another state, with opposed spins and no net moment, has a gap that is 0.05 eV wider.", "Beside the open 4f shell of trivalent Ce, the gap in r²SCAN+rVV10 usually opens at the 4f levels, and one of this size was typically a third of HSE06's in our tests."]}, "run_times": {"this_calculation": ["r²SCAN+rVV10 single point with Berry-phase polarisation, 92 runs (38 atoms, 150 k-points, spin-polarised): 7.9 to 80 min each on 16 vCPUs, summing to 84 h.", "r²SCAN+rVV10 single point with Berry-phase polarisation, with its SCF unconverged (38 atoms, 150 k-points, spin-polarised): 11 min on 16 vCPUs (Intel Xeon).", "PBEsol+U single point, 2 runs (38 atoms, 24 k-points, spin-polarised): 20 s to 3.2 min each on 16 vCPUs (Intel Xeon).", "HSE06 single point (38 atoms, 24 k-points, spin-polarised): 48 min on 16 vCPUs (Intel Xeon).", "r²SCAN+rVV10 finite-difference Γ-point phonons with their ground state, with its SCF unconverged (38 atoms, 60 k-points, spin-polarised): 7.0 min on 16 vCPUs (Intel Xeon).", "PBEsol+U search for the lowest filling of the orbitals (38 atoms, 8 k-points, spin-polarised, light settings): 7.4 min on 4 vCPUs (Intel Xeon).", "PBEsol+U relaxation, stopped by an error (38 atoms, 24 k-points, spin-polarised, 30 steps): 20 min on 16 vCPUs (Intel Xeon).", "PBEsol+U relaxation, 2 runs (38 atoms, spin-polarised): 95 s (24 k-points, 4 steps) and 4.4 min (96 k-points, 2 steps) on 16 vCPUs (Intel Xeon).", "Together these used 1374 vCPU-hours."]}}